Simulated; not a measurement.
{"formula": "Na2Pu2TiSe6", "space_group": "C2/m", "property": "Bader charges", "method": {"name": "r²SCAN+rVV10, with Bader's analysis of the density", "program": "our DFT code", "known_error": "In our tests on over 100 crystals, our DFT code's and VASP's mean charges of an element differed by 0.01 e in the median, and by about 0.3 e at most, in perchlorates, where our DFT code's match a calculation with all the electrons."}, "notes": ["A Bader charge is not an oxidation state: in a salt it's usually smaller, and in an alloy it also counts how the atoms share the space.", "Our own script averages the atoms' charges, and gives any maximum of the density on a bond between two like atoms of a non-metal or metalloid to those atoms.", "Electrons between the atoms, as in an electride, count as an atom's unless the density has a maximum there.", "The values leave out spin–orbit coupling.", "The remaining notes are on the crystal's structure and ground state.", "A partly filled 5f shell has several states in r²SCAN, and a calculation can end in one that is up to 0.1 eV per atom above the lowest, with another gap and another ranking of the magnetic orders.", "r²SCAN puts the filled 5f levels of plutonium too high and the empty ones too low, which can close a gap, and then makes its magnetic order unreliable.", "r²SCAN+rVV10 can give a metal moments that are too large, or that the real one lacks, and can choose the wrong order."], "caution": "The crystal's structure or ground state is in some doubt; see the notes after the results.", "values": {"mean_charges_e": {"Na": 0.86, "Pu": 1.71, "Ti": 1.77, "Se": -1.15}, "mean_basin_volumes_Å3": {"Na": 9.6, "Pu": 21.1, "Ti": 10.2, "Se": 36.0}}, "structure": {"cell": {"a": 7.099, "b": 11.981, "c": 7.198, "beta": 109.48}, "sites": [["Na", "4g", 0, 0.1729, 0], ["Pu", "4h", 0, 0.3332, 0.5], ["Ti", "2c", 0, 0, 0.5], ["Se", "4i", 0.2231, 0, 0.2778], ["Se", "8j", 0.2311, 0.1521, 0.7268]], "relaxed_in": "r²SCAN+rVV10", "starting_structure": "a calculated one from the Alexandria database"}, "ground_state": {"method": "r²SCAN+rVV10", "program": "our DFT code", "energy_above_hull_meV_per_atom": 62, "magnetic_order": "ferromagnetic", "kind_of_order_is_decided_in_this_method": false}, "notes_on_the_results": {"notes": ["The remaining notes are on the crystal's structure and ground state.", "The ground state's moments on plutonium are the spins alone, without the orbital moments that spin–orbit coupling brings. The real moments on plutonium, and their order, may be quite different, or they may vanish.", "The magnetic order is undecided, since the lowest states are too close to rank with confidence.", "The ground state's bands, in r²SCAN+rVV10, touch or overlap only slightly, and that functional can close a real gap.", "Spin–orbit coupling takes the ground state's density of states at the Fermi level from 0.04 to 0.10 per eV per atom."]}, "run_times": {"this_property": ["Our DFT code, r²SCAN+rVV10 single point with Bader charges (11 atoms, 8×8×8 k-mesh, spin-polarised): 6.4 min on 16 vCPUs (Intel Xeon)."]}}